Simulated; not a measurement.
{"formula": "ZrNi", "space_group": "Cmcm", "property": "relaxed structure and ground state", "method": {"name": "r²SCAN+D3", "program": "dft", "in_general": "The crystal is relaxed with density functional theory in a plane-wave PAW code, using r²SCAN+D3, with spin. That is r²SCAN, a meta-GGA functional, with the D3(BJ) correction for dispersion forces. DFT starts from a learned potential's guess (PET-MAD or PET-OMat) where that lies near the starting structure, and from the starting structure too where the guess goes far. A few collinear magnetic orders are tried wherever a moment survives, and the relaxation keeps the starting symmetry unless such an order lowers it. All this is at 0 K, for perfectly ordered crystals, without zero-point energy, spin–orbit coupling or a Hubbard U. D3 adds an attraction between pairs of atoms, whose strength goes by their elements and their numbers of neighbours. It is used with Becke–Johnson damping and without its three-body term. D4 has one, but its pair terms differ too, since they depend on charges and have other fitted numbers. In the binding between layers, chains or molecules, that difference outweighed the triples in about half of 38 crystals that we compared. For some elements the pairs' strength can change abruptly with the number of neighbours, which put steps of up to 75 meV per atom in the energies of their measured crystals as we scaled the cells. Such steps turned up with Cr, Mn, Fe, Co, Ni, Ge, Mo, Tc, Ru, Pd, In, Sn, W, Re, Tl and Pb, though seldom with some of them."}, "notes": ["The dispersion term of r²SCAN+D3 can change abruptly with an atom's number of neighbours. As we scaled measured crystals' cells, this put steps of up to 15 meV per atom in the energies of some with Ni. We didn't check this crystal or its elements' references for such a step. One could make its cell and energy wrong."], "structure": {"cell": {"a": 3.245, "b": 9.965, "c": 4.029}, "sites": [["Zr", "4c", 0, 0.1384, 0.25], ["Ni", "4c", 0, 0.4167, 0.25]], "relaxed_in": "r²SCAN+D3", "starting_structure": "a measured one from the Crystallography Open Database", "before_relaxation": {"space_group": "Cmcm", "cell": {"a": 3.268, "b": 9.937, "c": 4.101}, "sites": [["Zr", "4c", 0, 0.1391, 0.25], ["Ni", "4c", 0, 0.4183, 0.25]]}}, "values": {"volume_Å3_per_atom": 16.28, "density_g_per_cm3": 7.64, "formation_energy_eV_per_atom": -0.455, "band_gap_eV": 0.0, "magnetic_order": "none"}, "measured": ["Measured at an unlisted temperature: a = 3.268 Å, b = 9.937 Å and c = 4.101 Å (Kirkpatrick et al., Acta Crystallographica 15, 252, 1962; COD 2310219). The relaxed volume is 2.2% smaller. In the measured cell, the relaxed fractional coordinates put every atom within 0.02 Å of its measured place."], "notes_on_the_results": {"notes": ["Relaxed ZrNi: space group Cmcm, 4 atoms in the primitive cell, 16.28 Å³ per atom, 7.64 g/cm³", "Neighbours: Zr has 7 Ni (4 at 2.64, 2 at 2.74 and 1 at 2.77 Å) and 8 Zr (2 at 3.24, 4 at 3.41 and 2 at 3.42 Å). Ni has 2 Ni at 2.61 Å and 7 Zr (4 at 2.64, 2 at 2.74 and 1 at 2.77 Å).", "Formation energy: −0.455 eV per atom, from ω-Zr (space group P6/mmm; r²SCAN+D3 puts this form 16 meV per atom lower than hcp Zr) and ferromagnetic fcc Ni (space group Fm-3m).", "Magnetism: no moments. No lower state came from starting with parallel or opposed spins.", "Band gap (r²SCAN+D3): none, so it is a metal. The density of states at the Fermi level, averaged over about 0.1 eV, is 0.48 per eV per atom."]}, "run_times": {"this_calculation": ["r²SCAN+D3 single point, 10 runs: from 3 s (4 atoms, 480 k-points, light settings) to 49 s (8 atoms, 240 k-points, spin-polarised, light settings) on 4 vCPUs (AMD EPYC), summing to 3.0 min.", "r²SCAN+D3 single point (8 atoms, 270 k-points, spin-polarised, light settings): 39 s on 16 vCPUs (Intel Xeon).", "r²SCAN+D3 relaxation (4 atoms, 576 k-points, 7 steps): 74 s on 4 vCPUs (Intel Xeon).", "r²SCAN+D3 relaxation (4 atoms, 3,300 k-points, 8 steps): 35 s on 16 vCPUs (AMD EPYC).", "r²SCAN+D3 single point with band energies (4 atoms, 672 k-points, bands at 509 k-points): 14 s on 4 vCPUs (AMD EPYC).", "s-dftd3, D3 dispersion energies at several volumes (4 atoms): 1 s on 4 vCPUs (Intel Xeon).", "Together these used 37 vCPU-minutes."]}}